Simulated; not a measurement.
{"step": "SiBr2CH3* → CH3* + SiBr2*", "face": "tetragonal MoSi₂(112)", "about": "Part of a network of reactions for the thermal atomic layer deposition of MoSi2 on itself. The slab was cut from the crystal at rev-vdW-DF2's lattice (a = 3.215, c = 7.867 Å), and is 8.3 Å thick, with its lowest 57% of atoms held and Si outermost. In rev-vdW-DF2 it had the lowest surface energy of 19 endings of 9 low-index faces that aren't polar, each in its smallest cell, at chemical potentials midway between those of the film's equilibria with its two neighbouring solids. In rev-vdW-DF2's tests of this slab with Cl, CO and an adatom, a finer k-mesh than the energies' moved an energy of adsorption by up to 0.02 eV (1.8%), a wider cell (where the site was the same) by 0.03 eV (2.3%), and more held layers by 0.09 eV (7.4%), where the percentages are of those energies' mean size. Its outer atoms shift off their symmetric places, in patterns that lie within 0.02 eV a cell of one another. The film is taken to be this form of the crystal, though it may grow in another, or be amorphous.", "method": "Plane-wave PAW DFT in our DFT code. rev-vdW-DF2 made the structures and vibrations, from starts that learned potentials proposed, and r²SCAN+rVV10, optB88-vdW and RPBE are single points on those structures. optB88-vdW is close kin to rev-vdW-DF2, so their agreement shows little, and RPBE has no dispersion, so it binds large fragments too weakly. A star marks what is adsorbed. Each fragment is alone in its cell on a clean face, where a film that grows is crowded and rough. Energies are electronic, with no zero-point energy unless they say so. The slab is Mo24Si60, with its lowest 48 atoms held, in a cell of 1.24 nm² by 25 Å, with a dipole correction. Its k-mesh is 2×2 shifted for structures and 3×3 for energies, which are extrapolated from a Gaussian smearing of 0.2 eV. Each energy had a search for lower electronic states. rev-vdW-DF2's also tested for a magnet, and the other methods have spin only where it found one. Wavenumbers are with the slab held still, so by the reduced mass the stretch of a bond to one of its atoms is too low, by up to about half where that atom is much the lighter. Reactants and products are each at their lowest found, and apart, from runs that aren't among those timed here. Atoms count as bonded within 1.22 times the sum of their covalent radii plus 0.1 Å, and hollows of different stacking aren't told apart.", "search": "The learned potential PET-MAD began 18 scans and 40 guesses with the bonds half made, and refined the lowest, which it also tried at 24 other places. Another learned potential climbed from 32 copies of the lowest tops. DFT tried 3 of the lowest paths, and a lower one may exist. Moves between sites and conformers are taken to be faster than the step. One calculator jumped between all these structures, which is the likely cause of any warning on its trajectory's energy.", "known_errors": ["Against 15 barriers of small molecules on Ru, Rh, Ir and NiAl, derived from measurements (three are those of functionals that match molecular beams, one of them RPBE), the mean absolute error was 0.41 eV (46% of the mean size) in rev-vdW-DF2, 0.50 (55%) in r²SCAN+rVV10, 0.35 (39%) in optB88-vdW and 0.16 (18%) in RPBE. On average rev-vdW-DF2 put the 7 from the gas 0.56 eV (77%) too low, the 5 splittings on the surface 0.29 eV (31%) too low and the 3 recombinations 0.28 eV (22%) too high. In rev-vdW-DF2, 29 differences between them of over 0.2 eV (0.87 on average) were 58% off, and 86% had the right sign. So rev-vdW-DF2 missed our pass mark (0.2 eV and 25%, with differences under 50% off and 85% right in sign). RPBE met it. Trends between faces are barely tested. No measured case had a halogen, a precursor or a large ligand, or was on Mo or a silicide.", "A random 162 steps were searched again on PET-MAD alone, about three times as hard and from another seed. In rev-vdW-DF2 its top was over 0.1 eV lower (about 14% of a typical barrier) in 24, and that much higher in 11. Only 10 of the lower ones were converged saddles that lead to the products, and those were at most 0.5 eV lower.", "As a test of the program alone, VASP made r²SCAN+rVV10 single points on the same structures for 1099 steps of smaller fragments without spin. Its barriers differed from our DFT code's by a mean 0.004 eV (0.6% of their mean size), and by at most 0.03."], "outcome": "The top is a saddle that was converged on DFT's forces, with a negative curvature along its mode. DFT relaxations from its two sides gave the structures before and after it. Those could stop at 0.05 eV/Å, so either may be a shelf and no true minimum.", "top_above_the_reactants_eV": {"r²SCAN+rVV10": 1.88, "optB88-vdW": 1.78, "RPBE": 1.89}, "reaction_energy_eV": {"rev-vdW-DF2": -0.18, "r²SCAN+rVV10": -0.22, "optB88-vdW": -0.11, "RPBE": -0.01, "range": "0.21 eV, 162% of their mean size (0.11 eV without RPBE)", "signs": "too near zero to tell"}, "rates": {"about": "By transition-state theory, at kT/h over the highest in free energy of the top and the two sides, with no tunnelling, diffusion or count of equivalent paths. Where two fragments meet, a constant is per site, and is to be multiplied by both coverages. The adsorbate's atoms vibrate harmonically on a rigid slab, with imaginary modes and those under 50 cm⁻¹ raised to that, which understates the entropy of what is loosely bound.", "°C": [200, 300, 400], "forward": {"rev-vdW-DF2_zero_point_change_to_the_top_eV": -0.06, "rev-vdW-DF2_prefactor_over_the_top_at_300_°C_per_s": "4.8e+12", "log10_rate_constant_per_s": {"rev-vdW-DF2": [-4.5, -1.4, 0.7], "r²SCAN+rVV10": [-6.7, -3.3, -0.9], "optB88-vdW": [-5.7, -2.4, -0.2], "RPBE": [-6.8, -3.4, -1.0], "range": [2.3, 2.0, 1.7], "range_without_RPBE": [2.2, 1.9, 1.6]}}, "backward": {"rev-vdW-DF2_zero_point_change_to_the_top_eV": -0.05, "rev-vdW-DF2_prefactor_over_the_top_at_300_°C_per_s": "5.0e+12", "log10_rate_constant_per_s": {"rev-vdW-DF2": [-6.6, -3.2, -0.8], "r²SCAN+rVV10": [-9.2, -5.3, -2.6], "optB88-vdW": [-7.0, -3.5, -1.1], "RPBE": [-7.1, -3.6, -1.2], "range": [2.6, 2.1, 1.8], "range_without_RPBE": [2.6, 2.1, 1.8]}}}, "in_rev-vdW-DF2": {"apart": {"SiBr2CH3*": "Si to 1 Si", "SiBr2*": "Si to 1 Mo and 1 Si", "CH3*": "C to 1 Si"}, "along_the_path": {"before": {"parting_C1–Si5_Å": 1.87, "bonded": "Si to 1 Si"}, "top": {"eV_against_the_top_on_the_structures_mesh": 0.0, "parting_C1–Si5_Å": 2.17, "bonded": "C to 1 Si; Si to 2 Si"}, "after": {"eV_against_the_top_on_the_structures_mesh": -1.62, "parting_C1–Si5_Å": 3.82, "bonded": "C to 1 Si; Si to 2 Si"}}, "at_the_top": {"bonds_to_the_slab_Å": {"C1–Si(s)": [2.28], "Si5–Si(s)": [2.5, 2.56]}, "own_bonds_Å": {"C1–H2": 1.11, "C1–H3": 1.1, "C1–H4": 1.1, "C1–Si5": 2.17, "Si5–Br6": 2.32, "Si5–Br7": 2.29}, "bader_charge_e": -0.36, "bader_charges_e": {"C1": -0.67, "H2": 0.04, "H3": 0.08, "H4": 0.05, "Si5": 1.38, "Br6": -0.62, "Br7": -0.62}, "work_function_eV": {"clean": 4.58, "with_it": 4.76}, "largest_move_of_a_slab_atom_Å": 0.32, "wavenumbers_cm-1": "279i 29 49 54 64 81 111 139 208 274 316 353 379 575 704 1189 1351 1380 2871 2930 3043", "structure_Å": "C1 0.00 0.00 2.25; H2 -0.19 1.09 2.21; H3 0.49 -0.06 3.24; H4 -0.94 -0.56 2.30; Si5 1.65 -1.29 1.65; Br6 3.19 0.13 2.64; Br7 0.97 -2.89 3.13; Si(s) -0.05 0.48 0.03; Si(s) 0.62 -2.09 -0.49; Si(s) 3.19 -2.70 0.18"}}, "run_times": ["a search for a fragment's poses with the learned potential PET-MAD (91 atoms): 588 s on 16 vCPUs (AMD EPYC).", "a search for a step's saddles with the learned potential PET-MAD (91 atoms): 2,196 s on 16 vCPUs (AMD EPYC).", "rev-vdW-DF2 search for a saddle and its ends in our DFT code, with the learned potential PET-MAD choosing the steps, 2 runs (91 atoms): 713 to 1,220 s each on 16 vCPUs (AMD EPYC).", "rev-vdW-DF2 relaxation of a slab in our DFT code (84 atoms): 23 s on 16 vCPUs (AMD EPYC).", "rev-vdW-DF2 single point on a slab in our DFT code, with a search for lower electronic states, 3 runs (84 to 91 atoms): 16 to 325 s each on 16 vCPUs (AMD EPYC).", "r²SCAN+rVV10 single point on a slab in our DFT code, with a search for lower electronic states, 2 runs (84 to 91 atoms): 92 to 107 s each on 16 vCPUs (AMD EPYC).", "optB88-vdW single point on a slab in our DFT code, with a search for lower electronic states, 2 runs (84 to 91 atoms): 29 to 74 s each on 16 vCPUs (AMD EPYC).", "RPBE single point on a slab in our DFT code, with a search for lower electronic states, 2 runs (84 to 91 atoms): 41 to 44 s each on 16 vCPUs (AMD EPYC).", "searches for saddles and their ends with a learned potential, and not DFT (91 atoms): 11 s on one shared H100.", "rev-vdW-DF2 force constants of an adsorbate by finite differences in our DFT code, 2 runs (91 atoms): 277 to 453 s each on 16 vCPUs (AMD EPYC)."]}